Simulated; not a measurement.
{"formula": "ScGa2Si", "space_group": "P4/mmm", "property": "relaxed structure and formation energy", "method": {"name": "r²SCAN", "program": "dft", "known_error": "On alloys and other crystals with few anions or none in our tests, it missed measured formation enthalpies by 0.05 eV per atom and volumes by 1.5% on average. Its competing phases and elements may have used any of our builds. Put on one zero, their energies agreed within 0.13 meV per atom in nine of ten, but about one magnetic run in fifty ended in another state."}, "notes": ["A learned potential took the relaxation's first steps, and DFT finished it. No distortion of lower symmetry was looked for, except any that an order of spins or orbitals brings, so the crystal may be unstable against one.", "The hull is built from a list of measured and predicted phases of these elements, in the same method. Most of those were relaxed by a learned potential and then loosely by DFT, which in a few left the potential's cell as it was.", "In our tests the cohesive energies of 22 transition metals missed by 0.4 eV per atom on average, and a compound carries its elements' errors in proportion.", "The states at the Fermi level are averaged over about 0.1 eV.", "The formation energy is relative to hcp Sc (ferromagnetic in r²SCAN, unlike the real metal; the moments lower that metal by about 40 meV per Sc atom), α-Ga and diamond Si.", "Our list of phases has no other structure of this formula, so none was compared."], "structure": {"cell": {"a": 3.956, "c": 4.241}, "sites": [["Sc", "1a", 0, 0, 0], ["Ga", "2e", 0, 0.5, 0.5], ["Si", "1c", 0.5, 0.5, 0]], "relaxed_in": "r²SCAN", "before_relaxation": {"source": "a calculated one from the Alexandria database", "space_group": "P4/mmm", "cell": {"a": 4.019, "c": 4.187}, "sites": [["Sc", "1a", 0, 0, 0], ["Ga", "2e", 0, 0.5, 0.5], ["Si", "1c", 0.5, 0.5, 0]]}}, "values": {"formation_energy_eV_per_atom": -0.378, "energy_above_hull_meV_per_atom": 109, "cohesive_energy_eV_per_atom": 3.97, "band_gap_eV": 0.0, "states_at_fermi_level_per_eV_per_atom": 0.34, "unenhanced_sommerfeld_coefficient_mJ_per_K2_per_mol_of_atoms": 0.79, "density_g_per_cm3": 5.31, "volume_Å3_per_atom": 16.6, "magnetic_order": "none", "dimensions_of_bonding": 3, "is_polar": false, "nearest_neighbours_Å": {"Ga–Ga": 2.8, "Sc–Si": 2.8}, "neighbours": {"Sc": "4 Si at 2.80 Å and 8 Ga at 2.90 Å [cuboctahedron]", "Ga": "4 Ga at 2.80 Å, 4 Sc at 2.90 Å and 4 Si at 2.90 Å [cuboctahedron]", "Si": "4 Sc at 2.80 Å and 8 Ga at 2.90 Å [cuboctahedron]"}, "shortest_distances_of_other_pairs_Å": {"Sc–Sc": 3.96, "Si–Si": 3.96}, "lowest_mixture_of_other_formulas": [{"formula": "ScGa3", "space_group": "Pm-3m", "share_of_atoms": 0.667, "formation_energy_eV_per_atom": -0.513, "structure_is_from": "the Materials Project"}, {"formula": "ScSi", "space_group": "Cmcm", "share_of_atoms": 0.167, "formation_energy_eV_per_atom": -0.87, "structure_is_from": "the Materials Project"}, {"formula": "Si", "share_of_atoms": 0.167}], "energy_above_that_mixture_meV_per_atom": 109}, "notes_on_the_results": {"notes": ["No lower state came from starting with parallel or opposed spins."]}, "run_times": {"relaxation_and_ground_state": ["The learned potential PET-MAD, first guess at the structure, which DFT may not use (4 atoms): 15 s on 4 vCPUs (Intel Xeon).", "r²SCAN single point, 10 runs: from 5 s (4 atoms, 500 k-points, light settings) to 12 s (8 atoms, 250 k-points, spin-polarised, light settings) on 4 vCPUs (Intel Xeon), summing to 82 s.", "r²SCAN relaxation (4 atoms, 588 k-points, 8 steps): 12 s on 4 vCPUs (Intel Xeon).", "r²SCAN relaxation (4 atoms, 3,136 k-points, 6 steps): 9 s on 16 vCPUs (AMD EPYC).", "r²SCAN single point with band energies (4 atoms, 640 k-points, bands at 298 k-points): 8 s on 4 vCPUs (AMD EPYC).", "Together these used 10 vCPU-minutes."]}}